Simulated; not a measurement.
{"formula": "Ca4MgAu", "space_group": "F-43m", "property": "surface energy and work function", "of": {"face": "(1 1 1)", "terminations": ["3 Ca, with Mg at 0.67 Å beneath it as cut", "3 Ca, with Mg3Au at 0.16 Å beneath it as cut"]}, "method": {"name": "r²SCAN on a slab", "program": "dft", "known_error": "In our r²SCAN tests, work functions were 0.2 eV too low on average and up to 0.7 (37 faces of 16 crystals), and five elements' mean surface energies within 21% of measurement; compounds' are untested."}, "notes": ["The surface stress is rough: in our test on one face of a metal, it went from 0.8 to 1.9 N/m with the mesh and the thickness.", "The cut breaks 16.2 Ca–Ca (3.70 to 3.87 Å), 9.7 Ca–Mg (3.70 to 3.72 Å), 6.5 Ca–Au (3.04 to 3.70 Å) and 3.2 Mg–Mg (3.20 Å) bonds per nm², for the two new faces together.", "The slab's two sides differ, so its energy and stress are their means, and any pair of numbers is in the order of the terminations.", "The slab is bare and stoichiometric. A learned potential (PET-OMat) chose its cut and starting positions, from which r²SCAN relaxed it, with its middle held. A reconstruction may have been missed, and no other thickness was tried.", "The values leave out spin–orbit coupling."], "values": {"mean_surface_energy_J_per_m2": 0.61, "work_function_eV": [2.82, 2.96], "mean_tensile_surface_stress_averaged_over_directions_N_per_m": 0.5, "outer_atoms_move_out_from_slab_middle_A": [{"Ca": -0.06}, {"Ca": 0.05}]}, "structure": {"cell": {"a": 14.633}, "sites": [["Ca", "16e", 0.0969, 0.0969, 0.0969], ["Ca", "24f", 0.3094, 0, 0], ["Ca", "24g", 0.5556, 0.25, 0.25], ["Mg", "16e", 0.3273, 0.3273, 0.3273], ["Au", "16e", 0.8902, 0.8902, 0.8902]], "relaxed_in": "r²SCAN", "starting_structure": "a calculated one from the Materials Cloud three-dimensional crystals database, as copied in the data set Massive Atomic Diversity", "slab": {"atoms": 48, "thickness_A": 16.9, "surface_cell": {"a": 10.35, "b": 10.35, "gamma": 120.0}}}, "ground_state": {"method": "r²SCAN", "program": "dft", "energy_above_hull_meV_per_atom": 0, "magnetic_order": "none"}, "notes_on_the_results": {"notes": ["Another cut of this face gives 0.63 J/m², as the mean of its two sides."]}, "run_times": {"this_property": ["The learned potential PET-OMat, first guess at the structure, which DFT may not use (24 atoms): 13 s on 4 vCPUs (Intel Xeon).", "The learned potential PET-OMat, screening and relaxations of candidate slabs, 3 runs (at most 112 atoms): from 80 s (1 face) to 4.5 min (8 faces) on 16 vCPUs (AMD EPYC), summing to 7.2 min.", "r²SCAN relaxation in a fixed cell, 7 runs (48 atoms, cell with vacuum): from 63 s (16 k-points, 4 steps) to 2.3 min (16 k-points, 5 steps) on 16 vCPUs (AMD EPYC), summing to 11 min.", "r²SCAN single point, 10 runs: from 62 s (48 atoms, 36 k-points, cell with vacuum) to 2.7 min (24 atoms, 312 k-points) on 16 vCPUs (AMD EPYC), summing to 17 min.", "Together these used 9.4 vCPU-hours.", "These runs were for 7 cuts of its faces together."]}}